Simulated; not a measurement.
{"formula": "La3AgSnS7", "space_group": "P6_3", "property": "shifts of the vibrations at Γ with pressure", "method": {"name": "harmonic modes at Γ, from force constants by perturbation theory in r²SCAN, in cells with 2% less and more volume, with the shape and atoms relaxed", "program": "The DFT code, with our own scripts for the modes and their slopes", "known_error": "In our tests on 14 insulators without moments, half of 62 measured slopes, all under 10 cm⁻¹ per GPa, were met within 0.4, and nine in ten within 1.1."}, "notes": ["A Grüneisen parameter is −d ln ν/d ln V, and a slope is that times the frequency over the bulk modulus, both at zero pressure and 0 K.", "Under 50 cm⁻¹ neither a Grüneisen parameter nor a slope counts as a value, since a small error in the forces can change them much.", "In our tests, two codes' Grüneisen parameters differed by up to 0.15 for lines above 170 cm⁻¹, and mostly by up to 0.4 for those from 90 to 150, and none under 90 was compared. For a line near 90 cm⁻¹ that pressure softens fast, they were −5.9 and −4.4.", "Polar modes are taken at their transverse frequencies.", "The values leave out spin–orbit coupling.", "The remaining notes are on the crystal's structure and ground state.", "r²SCAN puts Cu's and Ag's filled d levels too high, so such a compound's gap is typically 0.6 to 1.1 eV too narrow, and can close."], "values": {"highest_mode_slope_cm-1_per_GPa": 5.3, "highest_mode_gruneisen_parameter": 0.83, "least_gruneisen_parameter_of_modes_from_50_cm-1": 0.44, "modes": [{"frequency_cm-1": 33, "symmetry": "A", "allowed_in": "Raman and infrared", "gruneisen_parameter": null, "slope_cm-1_per_GPa": null, "kinetic_energy_and_motion": "Ag 82%"}, {"frequency_cm-1": 51, "symmetry": "A", "allowed_in": "Raman and infrared", "gruneisen_parameter": 1.2, "slope_cm-1_per_GPa": 1.0, "kinetic_energy_and_motion": "La 82%"}, {"frequency_cm-1": 70, "symmetry": "E2", "allowed_in": "Raman", "gruneisen_parameter": 0.9, "slope_cm-1_per_GPa": 1.0, "kinetic_energy_and_motion": "Sn 45%, La 24%, S 19%"}, {"frequency_cm-1": 71, "symmetry": "E1", "allowed_in": "Raman and infrared", "gruneisen_parameter": 1.0, "slope_cm-1_per_GPa": 1.1, "kinetic_energy_and_motion": "La 57%, Sn 22%"}, {"frequency_cm-1": 78, "symmetry": "E2", "allowed_in": "Raman", "gruneisen_parameter": 1.2, "slope_cm-1_per_GPa": 1.5, "kinetic_energy_and_motion": "La 54%, Ag 24%"}, {"frequency_cm-1": 80, "symmetry": "B", "allowed_in": "neither Raman nor infrared", "gruneisen_parameter": 1.5, "slope_cm-1_per_GPa": 2.0, "kinetic_energy_and_motion": "La 52%, Sn 34%"}, {"frequency_cm-1": 83, "symmetry": "E1", "allowed_in": "Raman and infrared", "gruneisen_parameter": 1.0, "slope_cm-1_per_GPa": 1.3, "kinetic_energy_and_motion": "La 45%, Ag 27%"}, {"frequency_cm-1": 85, "symmetry": "B", "allowed_in": "neither Raman nor infrared", "gruneisen_parameter": 1.6, "slope_cm-1_per_GPa": 2.3, "kinetic_energy_and_motion": "La 84%"}, {"frequency_cm-1": 89, "symmetry": "E2", "allowed_in": "Raman", "gruneisen_parameter": 0.9, "slope_cm-1_per_GPa": 1.4, "kinetic_energy_and_motion": "La 49%, Ag 34%"}, {"frequency_cm-1": 90, "symmetry": "B", "allowed_in": "neither Raman nor infrared", "gruneisen_parameter": 2.5, "slope_cm-1_per_GPa": 3.7, "kinetic_energy_and_motion": "Ag 89%"}, {"frequency_cm-1": 93, "symmetry": "E1", "allowed_in": "Raman and infrared", "gruneisen_parameter": 1.2, "slope_cm-1_per_GPa": 1.9, "kinetic_energy_and_motion": "La 51%, Sn 22%"}, {"frequency_cm-1": 94, "symmetry": "E2", "allowed_in": "Raman", "gruneisen_parameter": 1.3, "slope_cm-1_per_GPa": 2.0, "kinetic_energy_and_motion": "La 79%"}, {"frequency_cm-1": 111, "symmetry": "A", "allowed_in": "Raman and infrared", "gruneisen_parameter": 0.9, "slope_cm-1_per_GPa": 1.7, "kinetic_energy_and_motion": "Sn 45%, S 31%, La 24%"}, {"frequency_cm-1": 113, "symmetry": "E2", "allowed_in": "Raman", "gruneisen_parameter": 1.7, "slope_cm-1_per_GPa": 3.1, "kinetic_energy_and_motion": "La 71%"}, {"frequency_cm-1": 118, "symmetry": "E1", "allowed_in": "Raman and infrared", "gruneisen_parameter": 1.1, "slope_cm-1_per_GPa": 2.2, "kinetic_energy_and_motion": "La 62%, Ag 19%, S 17%"}, {"frequency_cm-1": 129, "symmetry": "B", "allowed_in": "neither Raman nor infrared", "gruneisen_parameter": 1.5, "slope_cm-1_per_GPa": 3.2, "kinetic_energy_and_motion": "La 83%"}, {"frequency_cm-1": 134, "symmetry": "B", "allowed_in": "neither Raman nor infrared", "gruneisen_parameter": 1.0, "slope_cm-1_per_GPa": 2.1, "kinetic_energy_and_motion": "La 62%, Sn 28%"}, {"frequency_cm-1": 141, "symmetry": "A", "allowed_in": "Raman and infrared", "gruneisen_parameter": 2.6, "slope_cm-1_per_GPa": 6.0, "kinetic_energy_and_motion": "S 52%, La 47%"}, {"frequency_cm-1": 153, "symmetry": "E1", "allowed_in": "Raman and infrared", "gruneisen_parameter": 2.1, "slope_cm-1_per_GPa": 5.3, "kinetic_energy_and_motion": "S 86%"}, {"frequency_cm-1": 159, "symmetry": "A", "allowed_in": "Raman and infrared", "gruneisen_parameter": 1.4, "slope_cm-1_per_GPa": 3.8, "kinetic_energy_and_motion": "La 68%, S 30%"}, {"frequency_cm-1": 170, "symmetry": "E2", "allowed_in": "Raman", "gruneisen_parameter": 1.77, "slope_cm-1_per_GPa": 5.0, "kinetic_energy_and_motion": "S 93%"}, {"frequency_cm-1": 173, "symmetry": "B", "allowed_in": "neither Raman nor infrared", "gruneisen_parameter": 1.57, "slope_cm-1_per_GPa": 4.5, "kinetic_energy_and_motion": "S 95%"}, {"frequency_cm-1": 179, "symmetry": "E1", "allowed_in": "Raman and infrared", "gruneisen_parameter": 2.0, "slope_cm-1_per_GPa": 5.9, "kinetic_energy_and_motion": "S 93%"}, {"frequency_cm-1": 180, "symmetry": "A", "allowed_in": "Raman and infrared", "gruneisen_parameter": 1.29, "slope_cm-1_per_GPa": 3.8, "kinetic_energy_and_motion": "S 84%"}, {"frequency_cm-1": 183, "symmetry": "E2", "allowed_in": "Raman", "gruneisen_parameter": 1.62, "slope_cm-1_per_GPa": 4.9, "kinetic_energy_and_motion": "S 93%"}, {"frequency_cm-1": 185, "symmetry": "E1", "allowed_in": "Raman and infrared", "gruneisen_parameter": 1.48, "slope_cm-1_per_GPa": 4.5, "kinetic_energy_and_motion": "S 87%"}, {"frequency_cm-1": 190, "symmetry": "E2", "allowed_in": "Raman", "gruneisen_parameter": 1.47, "slope_cm-1_per_GPa": 4.6, "kinetic_energy_and_motion": "S 95%"}, {"frequency_cm-1": 192, "symmetry": "A", "allowed_in": "Raman and infrared", "gruneisen_parameter": 1.99, "slope_cm-1_per_GPa": 6.3, "kinetic_energy_and_motion": "S 89%"}, {"frequency_cm-1": 201, "symmetry": "E1", "allowed_in": "Raman and infrared", "gruneisen_parameter": 1.94, "slope_cm-1_per_GPa": 6.4, "kinetic_energy_and_motion": "S 91%"}, {"frequency_cm-1": 203, "symmetry": "B", "allowed_in": "neither Raman nor infrared", "gruneisen_parameter": 1.5, "slope_cm-1_per_GPa": 5.0, "kinetic_energy_and_motion": "S 98%"}, {"frequency_cm-1": 212, "symmetry": "B", "allowed_in": "neither Raman nor infrared", "gruneisen_parameter": 1.62, "slope_cm-1_per_GPa": 5.7, "kinetic_energy_and_motion": "S 96%"}, {"frequency_cm-1": 216, "symmetry": "E2", "allowed_in": "Raman", "gruneisen_parameter": 1.43, "slope_cm-1_per_GPa": 5.1, "kinetic_energy_and_motion": "S 95%"}, {"frequency_cm-1": 222, "symmetry": "A", "allowed_in": "Raman and infrared", "gruneisen_parameter": 1.59, "slope_cm-1_per_GPa": 5.8, "kinetic_energy_and_motion": "S 93%"}, {"frequency_cm-1": 238, "symmetry": "E2", "allowed_in": "Raman", "gruneisen_parameter": 1.4, "slope_cm-1_per_GPa": 5.5, "kinetic_energy_and_motion": "S 92%"}, {"frequency_cm-1": 242, "symmetry": "B", "allowed_in": "neither Raman nor infrared", "gruneisen_parameter": 1.42, "slope_cm-1_per_GPa": 5.7, "kinetic_energy_and_motion": "S 92%"}, {"frequency_cm-1": 264, "symmetry": "E1", "allowed_in": "Raman and infrared", "gruneisen_parameter": 1.14, "slope_cm-1_per_GPa": 5.0, "kinetic_energy_and_motion": "S 94%"}, {"frequency_cm-1": 266, "symmetry": "B", "allowed_in": "neither Raman nor infrared", "gruneisen_parameter": 0.47, "slope_cm-1_per_GPa": 2.1, "kinetic_energy_and_motion": "S 99%; stretches Ag–S"}, {"frequency_cm-1": 278, "symmetry": "A", "allowed_in": "Raman and infrared", "gruneisen_parameter": 0.49, "slope_cm-1_per_GPa": 2.2, "kinetic_energy_and_motion": "S 98%; stretches Ag–S"}, {"frequency_cm-1": 283, "symmetry": "E1", "allowed_in": "Raman and infrared", "gruneisen_parameter": 0.82, "slope_cm-1_per_GPa": 3.8, "kinetic_energy_and_motion": "S 86%; stretches Ag–S"}, {"frequency_cm-1": 284, "symmetry": "E2", "allowed_in": "Raman", "gruneisen_parameter": 0.78, "slope_cm-1_per_GPa": 3.6, "kinetic_energy_and_motion": "S 87%; stretches Ag–S"}, {"frequency_cm-1": 339, "symmetry": "E1", "allowed_in": "Raman and infrared", "gruneisen_parameter": 0.54, "slope_cm-1_per_GPa": 3.0, "kinetic_energy_and_motion": "S 82%, Sn 18%; stretches Sn–S"}, {"frequency_cm-1": 340, "symmetry": "A", "allowed_in": "Raman and infrared", "gruneisen_parameter": 0.45, "slope_cm-1_per_GPa": 2.5, "kinetic_energy_and_motion": "S 99%; stretches Sn–S"}, {"frequency_cm-1": 341, "symmetry": "B", "allowed_in": "neither Raman nor infrared", "gruneisen_parameter": 0.44, "slope_cm-1_per_GPa": 2.5, "kinetic_energy_and_motion": "S 98%; stretches Sn–S"}, {"frequency_cm-1": 350, "symmetry": "E2", "allowed_in": "Raman", "gruneisen_parameter": 0.52, "slope_cm-1_per_GPa": 3.0, "kinetic_energy_and_motion": "S 80%, Sn 19%; stretches Sn–S"}, {"frequency_cm-1": 390, "symmetry": "A", "allowed_in": "Raman and infrared", "gruneisen_parameter": 0.84, "slope_cm-1_per_GPa": 5.4, "kinetic_energy_and_motion": "S 82%, Sn 18%; stretches Sn–S"}, {"frequency_cm-1": 390, "symmetry": "B", "allowed_in": "neither Raman nor infrared", "gruneisen_parameter": 0.83, "slope_cm-1_per_GPa": 5.3, "kinetic_energy_and_motion": "S 82%, Sn 18%; stretches Sn–S"}], "bulk_modulus_GPa": 61, "percent_change_of_axes_for_1_percent_of_volume": {"a": 0.31, "c": 0.38}}, "structure": {"cell": {"a": 10.486, "c": 6.049}, "sites": [["Ag", "2a", 0, 0, 0], ["La", "6c", 0.1311, 0.359, 0.0654], ["Sn", "2b", "1/3", "2/3", 0.6435], ["S", "2b", "1/3", "2/3", 0.2541], ["S", "6c", 0.0953, 0.5788, 0.8108], ["S", "6c", 0.1003, 0.2664, 0.5392]], "relaxed_in": "r²SCAN", "starting_structure": "a calculated one from the Materials Project"}, "ground_state": {"method": "r²SCAN", "program": "dft", "energy_above_hull_meV_per_atom": 0, "magnetic_order": "none"}, "notes_on_the_results": {"notes": ["A separate calculation of its harmonic spectrum, by frozen waves, found no imaginary mode at its own wavevectors."]}, "run_times": {"this_property": ["r²SCAN relaxation in a fixed cell, 7 runs (24 atoms, 96 k-points): from 20 s (1 step) to 85 s (5 steps) on 16 vCPUs, summing to 4.7 min.", "r²SCAN DFPT Γ-point phonons with their ground state, 3 runs (24 atoms, 45 k-points): 1.9 to 2.1 min each on 16 vCPUs (AMD EPYC), summing to 5.9 min.", "Together these used 2.8 vCPU-hours."]}}